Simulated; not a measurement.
{"formula": "HgZnO2", "space_group": "R-3m", "property": "Seebeck coefficient against doping and temperature", "of": {"carriers": "holes"}, "method": {"name": "Boltzmann equation at a constant relaxation time, on r²SCAN's bands with spin–orbit coupling", "program": "The DFT code and BoltzTraP2 26.3.1", "known_error": "In our only tests with gaps over 1 eV in r²SCAN, on three oxides and TiCoSb, whose gaps reach 2.2 eV, it fell short of all 14 measured coefficients, typically by a third."}, "notes": ["BoltzTraP2 interpolated the bands from 394 k-points that symmetry leaves distinct, and misses further points near the edges by about 1 meV.", "Each mass is that of one parabolic band with as many holes and the same conductivity or Seebeck coefficient. Those are of the holes alone, and count the undoped crystal's own among them.", "The values without an axis are for grains of all orientations side by side.", "While one sign of carrier conducts, the coefficient depends on how the relaxation time changes with energy, and not on its length. The second set of values has scattering in proportion to the density of states, which in doped crystals missed measurements by more, nearly always falling short, and sometimes had the wrong sign.", "Doping only moves the Fermi level in the static crystal's bands, which is crude at 10²¹ per cm³. Phonon drag and polarons are left out, and whether the crystal can be so doped or so heated isn't calculated.", "The remaining notes are on the crystal's structure and ground state.", "The gap of an oxide of Zn, Cd, In or tetravalent Sn in r²SCAN is often half the real one."], "caution": "Some of these results are doubtful; see the notes after them.", "values": {"net_doping_per_cm3": [1e+18, 1e+19, 1e+20, 1e+21], "seebeck_coefficient_microvolt_per_K": {"300 K": [737, 539, 343, 162], "600 K": [816, 618, 420, 225], "900 K": [656, 653, 457, 259]}, "seebeck_coefficient_with_scattering_by_density_of_states_microvolt_per_K": {"300 K": [668, 471, 279, 128], "600 K": [780, 585, 389, 204], "900 K": [-540, 528, 436, 244]}, "seebeck_coefficient_by_axis_microvolt_per_K": {"a": {"300 K": [742, 544, 348, 165], "600 K": [819, 621, 423, 227], "900 K": [698, 656, 459, 262]}, "c": {"300 K": [731, 533, 337, 157], "600 K": [812, 614, 416, 221], "900 K": [598, 648, 452, 255]}}, "conductivity_over_relaxation_time_1e18_per_ohm_m_s": {"300 K": [0.021, 0.21, 2.1, 21], "600 K": [0.02, 0.2, 2.0, 20], "900 K": [0.023, 0.2, 2.0, 19]}, "conductivity_over_relaxation_time_by_axis_1e18_per_ohm_m_s": {"a": {"300 K": [0.018, 0.18, 1.8, 18], "600 K": [0.018, 0.18, 1.8, 18], "900 K": [0.02, 0.17, 1.7, 17]}, "c": {"300 K": [0.028, 0.27, 2.7, 26], "600 K": [0.025, 0.25, 2.5, 25], "900 K": [0.029, 0.24, 2.4, 23]}}, "undoped_seebeck_coefficient_microvolt_per_K": {"600 K": -470, "900 K": -297}, "undoped_seebeck_coefficient_with_scattering_by_density_of_states_microvolt_per_K": {"600 K": -906, "900 K": -595}, "undoped_seebeck_coefficient_by_axis_microvolt_per_K": {"a": {"600 K": -367, "900 K": -219}, "c": {"600 K": -567, "900 K": -372}}, "undoped_conductivity_over_relaxation_time_1e18_per_ohm_m_s": {"600 K": 0.00027, "900 K": 0.018}, "undoped_conductivity_over_relaxation_time_by_axis_1e18_per_ohm_m_s": {"a": {"600 K": 0.00019, "900 K": 0.013}, "c": {"600 K": 0.00041, "900 K": 0.027}}, "undoped_carriers_of_each_sign_per_cm3": {"600 K": 2900000000000000.0, "900 K": 2e+17}, "fermi_level_below_the_valence_band_top_eV": {"300 K": [-0.15, -0.09, -0.03, 0.05], "600 K": [-0.36, -0.24, -0.12, 0.01], "900 K": [-0.59, -0.41, -0.23, -0.04]}, "conductivity_mass_in_electron_masses": {"300 K": [1.3, 1.3, 1.3, 1.4], "600 K": [1.4, 1.4, 1.4, 1.4], "900 K": [1.4, 1.4, 1.4, 1.5]}, "seebeck_mass_in_electron_masses": {"300 K": [6.6, 6.6, 6.7, 6.8], "600 K": [6.1, 6.1, 6.1, 5.9], "900 K": [5.4, 5.4, 5.4, 5.3]}, "highest_power_factor_over_relaxation_time_1e10_W_per_m_K2_s": {"300 K": 55, "600 K": 100, "900 K": 130}, "doping_at_that_power_factor_per_cm3": {"300 K": 1e+21, "600 K": 1e+21, "900 K": 1e+21}, "seebeck_coefficient_at_that_power_factor_microvolt_per_K": {"300 K": 162, "600 K": 225, "900 K": 259}, "gap_of_these_bands_eV": 1.12}, "structure": {"cell": {"a": 3.207, "c": 18.123}, "sites": [["Hg", "3a", 0, 0, 0], ["Zn", "3b", 0, 0, 0.5], ["O", "6c", 0, 0, 0.1095]], "relaxed_in": "r²SCAN", "starting_structure": "a calculated one from the Alexandria database"}, "ground_state": {"method": "r²SCAN", "program": "dft", "energy_above_hull_meV_per_atom": 58, "magnetic_order": "none"}, "notes_on_the_results": {"notes": ["The undoped crystal's own electrons and holes change the coefficient by 10 μV/K or more up to 10¹⁸ per cm³ at 900 K, and the second set's often at heavier doping and lower temperature too. Those values hang on the gap, and on giving electrons and holes the same relaxation time. r²SCAN usually makes a gap too narrow. HSE06 gives these bands a gap of 2.28 eV.", "The bands have a gap of 1.12 eV, against a gap of 1.06 eV without spin–orbit coupling.", "Within 0.3 eV of their top, the valence bands have maxima at the zone-boundary point k = (0, 0.5, 1) (3 valleys), at Γ (one valley, 0.03 eV lower) and at Γ (one valley, 0.08 eV lower). Here k is in the reciprocal axes of the conventional cell. Valleys with a barrier of under 15 meV between them count as one.", "The undoped values hang on the gap, and the coefficient above all on the assumption that electrons and holes have the same relaxation time. At 600 K they hold only for a perfect crystal, since a real one's defects can outnumber so few carriers. At 600 K the coefficient can be tens of μV/K off, since the sums count no state over 18 kT from the Fermi level. At 300 K the gap is too wide for the sums to give them.", "The highest power factor is sought among the dopings of 10¹⁷ to 10²¹ per cm³ that give the coefficient the carriers' own sign, and leave the Fermi level within 0.5 eV of the gap. At 300, 600 and 900 K it is still rising at one of those limits."]}, "run_times": {"this_property": ["r²SCAN+SOC single point with band energies, 2 runs (4 atoms, 196 k-points): 12 s (bands at 80 k-points) and 12 s (bands at 75 k-points) on 4 vCPUs (AMD EPYC).", "r²SCAN+SOC single point with band energies (4 atoms, 196 k-points, bands at 275 k-points): 10 s on 16 vCPUs (AMD EPYC).", "BoltzTraP2, band interpolation and Boltzmann transport (4 atoms, 5 bands, 394 irreducible k-points): 11 s on 4 vCPUs (AMD EPYC).", "BoltzTraP2, band interpolation and search for valleys (4 atoms, 5 bands, 394 irreducible k-points): 7 s on 4 vCPUs (AMD EPYC).", "Together these used 5.5 vCPU-minutes."]}}